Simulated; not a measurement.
{"kind": "the pinning of a ferroelectric domain wall by a point defect", "material": "LiNbO₃", "phase": "the lithium niobate structure (R3c, on hexagonal axes), whose non-polar parent is R-3c", "condition": "on its own relaxed lattice", "wall": "180° wall on (11-20), the Y wall", "defect": "N in place of O, with a charge of −1", "site": "at (0.875, 0.25, 0.625) of the non-polar parent's rhombohedral cell", "method": "Plane-wave PAW DFT at 0 K, with no applied field and no zero-point energy, in our DFT code, whose builds are named with the runs below. The main method is r²SCAN+rVV10, on whose forces the structures were relaxed. The periodic cell has 220 sites and two walls, and is 28 Å long. Its vectors are held at the clean cell's, midway through a step. The defect repeats every 8.9 Å along the wall, one to 82 Å², and every energy is for that area. A uniform background balances its charge, with no correction. Its images make a charged sheet, whose field can attract a wall that is more polarisable than a domain. One wall was put at 4 places, 2.6 Å apart. At each, the defect began on its own site, wherever the switching had carried that, and its diffusion wasn't searched. Deep in a domain the defect lies 8.3 Å or more from either wall. Each time DFT relaxed it, the learned potential PET-MAD then relaxed 11 shaken copies, and DFT tried the lowest other forms that it found, and those from the wall's other places, if any. A wall's stated distance leaves out any slide or lean of under a fifth of a step. At its lowest place, the host's moves and any empty site count from a clean cell whose wall lies only about there, which can shift them by 0.1 Å or more. A climbing elastic band joins each place to the next. It began on the clean wall's path, and on another too where PET-MAD found a lower one from other orders of the moving rows. The values in r²SCAN, PBEsol, LDA and HSE06 are single points on the main method's structures, stretched to each one's own lattice, which tend to agree better than separate relaxations would. A step has separate humps for Li's and Nb's crossings, and the LDA's higher one can differ from the main method's, so no barrier is given in the LDA, and its energies at the bands' tops may lie under its own tops. Our DFT code's energies are on a shifted 2×2×1 k-mesh, at a cutoff of 540 eV (510 in HSE06). Its search for lower electronic states was on for each of those points, which were closed shells, without spin.", "numerical_checks": "For 55 cases in AlN, GaN and ZnO, a cell of 1.5 or 2 times the area, with longer columns, changed 54 bindings by 0.012 eV on average (7% of their mean size, and 0.15 eV at most, though some under 0.04 eV rose by half or more), and one by 0.22 eV, or 46% (GaN's N vacancy with a charge of +3, which took another form in the wider cell). But the barrier through the defect, less the clean wall's, fell in 46 of the 47 that have one, on average by about 100% of its mean size, and in nine enough to change its sign. For three defects in PbTiO₃, at 2.25 times the area, those two changes were 27% and 87%. For six at HfO₂'s Pbca wall, at twice the area, they were 7% and 104%, and for a charged vacancy the second changed sign. At another of HfO₂'s (010) walls three bindings fell by 8 to 38%, most for a charged vacancy that had held the wall partway through a step. So barriers, and such bindings, hold only for the cell that is named. Other walls of fluorites, and the niobates, hadn't been compared so. In 16 cases VASP's bindings on the same structures differed by 4% on average. Three times as many shaken copies changed none of 15 defects in AlN, HfO₂ and PbTiO₃ by over 1 meV, but shakes can miss a lower form altogether. Only fluorites can have had such starts, and the method says if they did. ", "series": ["The 180° wall on (11-20), the Y wall, in LiNbO₃, on its own relaxed lattice, with a defect at (0.875, 0.25, 0.625) of the non-polar parent's rhombohedral cell, in a supercell of 220 sites, changing the defect"], "lab_check": "No measured barrier or binding energy was found, nor any directly measured wall energy, so those are unchecked. The main method met all three marks on walls' structure, which were set beforehand. Across LiNbO₃'s Y wall Nb's shift changes by 55.5 pm, against an imaged 55 (1% more), and goes from −90% to +90% in 4.8 Å, against 2.6 to 5.2 (arXiv:1807.06525). The Y wall is 11% lower than the X wall, and is the one that real domains favour (as quoted in arXiv:1611.02059).", "frame": "The wall lies in the xy plane, with the domain A above it and B below, and a step moves it upwards, so that B grows. From the non-polar parent, A's cations are shifted against its anions towards +x, and B's towards −x, and at a 90° wall both towards +z as well. A row is a line of atoms along x.", "meanings": "The binding energy is how far the lowest of the wall's places lies below the defect deep in the domain that it prefers. It's about zero or negative for a defect that repels the wall. The highest climb is the largest rise from any place to a later one as the wall passes, where steps beyond those calculated are taken to have the clean barrier.", "binding_energy_eV": {"r²SCAN+rVV10": 0.083, "r²SCAN": 0.083, "PBEsol": 0.075, "LDA": 0.075, "HSE06": 0.078}, "energy_deep_in_B_less_that_deep_in_A_eV": {"r²SCAN+rVV10": 0.0, "r²SCAN": 0.0, "PBEsol": 0.001, "LDA": 0.003, "HSE06": -0.001}, "clean_wall's_barrier_eV": {"r²SCAN+rVV10": 0.212, "r²SCAN": 0.214, "PBEsol": 0.172}, "barrier_of_the_step_through_the_defect_upwards_and_downwards_eV": {"r²SCAN+rVV10": [0.193, 0.198], "r²SCAN": [0.185, 0.189], "PBEsol": [0.168, 0.167], "HSE06": [0.175, 0.178]}, "highest_climb_to_pass_the_defect_upwards_and_downwards_eV": {"r²SCAN+rVV10": [0.296, 0.295], "r²SCAN": [0.296, 0.297], "PBEsol": [0.248, 0.246], "HSE06": [0.297, 0.298]}, "as_the_wall_passes": {"states": ["defect deep in A", "wall 4.5 Å below the defect", "top of band 1", "wall 1.9 Å below the defect", "top of band 2", "wall 0.6 Å above the defect", "top of band 3", "wall 3.2 Å above the defect", "defect deep in B"], "energies_eV": {"r²SCAN+rVV10": [0.0, -0.028, 0.128, -0.079, 0.115, -0.083, 0.161, -0.03, 0.0], "r²SCAN": [0.0, -0.03, 0.111, -0.08, 0.105, -0.083, 0.159, -0.034, 0.0], "PBEsol": [0.0, -0.024, 0.107, -0.075, 0.093, -0.074, 0.131, -0.022, 0.001], "LDA": [0.0, -0.016, 0.135, -0.075, 0.099, -0.07, 0.115, -0.01, 0.003], "HSE06": [0.0, -0.032, 0.087, -0.076, 0.099, -0.079, 0.159, -0.039, -0.001]}}, "in_r²SCAN+rVV10": {"clean_wall_energy_mJ_per_m2": 174, "single_domain": {"lattice_Å": {"a": 5.117, "c": 13.838}, "change_of_polarisation_as_the_wall_passes_by_Berry_phases_µC_per_cm2": 165.4}, "deep_in_A": {"N in place of O": {"distances_to_the_nearest_counter_ions_Å": [1.84, 2.0, 2.08, 2.22, 3.28, 3.48], "Bader_charge": -1.47}, "furthest_move_of_a_host_atom": "Nb, by 0.10 Å"}, "deep_in_B": {"N in place of O": {"distances_to_the_nearest_counter_ions_Å": [1.83, 2.0, 2.08, 2.22, 3.28, 3.48], "Bader_charge": -1.47}, "furthest_move_of_a_host_atom": "Nb, by 0.11 Å"}, "at_the_lowest_of_the_wall's_places": {"N in place of O": {"distances_to_the_nearest_counter_ions_Å": [1.84, 1.97, 2.06, 2.29, 3.27, 3.44], "Bader_charge": -1.45}, "furthest_move_of_a_host_atom": "Nb, by 0.13 Å"}}, "from_the_last_filled_level_to_the_first_empty_one_on_the_k-mesh_deep_in_A_deep_in_B_and_at_the_lowest_place_eV": {"r²SCAN+rVV10": [2.88, 2.88, 2.89], "HSE06": [3.73, 3.73, 3.74], "with_the_walls_and_no_defect": {"r²SCAN+rVV10": 3.61, "HSE06": 4.6}}, "structure_in_r²SCAN+rVV10": {"about": "The atoms within 3.9 Å of the defect at the lowest of the wall's places, in Å from it.", "atoms": ["N 0.000 0.000 0.000", "Nb 0.951 1.460 -0.598", "Nb -1.287 -1.359 -0.614", "Li 0.513 0.043 1.995", "Li 1.687 -1.394 -0.687", "O 0.021 -1.611 -2.228", "O -0.075 -2.758 0.356", "O 2.279 1.363 0.926", "O -2.294 -0.116 -1.650", "O 2.338 0.249 -1.595", "O 2.155 -1.397 1.274", "O -2.397 -1.318 0.990", "O 0.069 1.742 -2.335", "O -0.069 2.904 0.289", "O -2.448 1.552 1.271", "Li -0.638 0.054 -3.202", "O -0.143 -1.618 2.857", "O -0.192 1.684 2.912", "Li -2.986 1.573 -0.680", "Nb 1.188 -2.901 1.854", "Nb -1.096 3.047 1.894", "Nb -3.420 0.064 1.869"]}, "run_times": ["r²SCAN+rVV10 relaxation of the unit cell in our DFT code, with starts or steps proposed by the learned potential PET-MAD, and its Berry phases (10 atoms): 77 s on 8 vCPUs (AMD EPYC).", "r²SCAN+rVV10 relaxations and elastic bands of a clean wall in our DFT code, with starts or steps proposed by the learned potential PET-MAD (110 atoms): 1,343 s on 8 vCPUs (AMD EPYC).", "r²SCAN+rVV10 single points in our DFT code, with a search for lower electronic states, 3 runs (110 to 220 atoms): 279 to 3,166 s each on 16 vCPUs (AMD EPYC, Intel Xeon).", "r²SCAN+rVV10 relaxations and elastic bands of the clean wall in the defect's cell, in our DFT code, with starts or steps proposed by the learned potential PET-MAD (220 atoms): 1,283 s on 32 vCPUs (AMD EPYC).", "r²SCAN+rVV10 relaxations of the defect with the wall at one place, in our DFT code, with starts or steps proposed by the learned potential PET-MAD, 6 runs (220 atoms): 221 to 726 s each on 16 vCPUs (AMD EPYC, Intel Xeon).", "r²SCAN+rVV10 relaxations in our DFT code, where the defect's forms at the wall's places differed, from each other's: 6 s on 16 vCPUs (Intel Xeon).", "r²SCAN+rVV10 elastic bands of one step of the wall, in our DFT code, with starts or steps proposed by the learned potential PET-MAD, 3 runs (220 atoms): 1,015 to 1,842 s each on 16 vCPUs (AMD EPYC, Intel Xeon).", "r²SCAN relaxation of the unit cell in our DFT code, with starts or steps proposed by the learned potential PET-MAD, and its Berry phases (10 atoms): 94 s on 8 vCPUs (AMD EPYC).", "r²SCAN single points in our DFT code, with a search for lower electronic states, 2 runs (220 atoms): 487 to 3,666 s each on 16 vCPUs (AMD EPYC, Intel Xeon).", "PBEsol relaxation of the unit cell in our DFT code, with starts or steps proposed by the learned potential PET-MAD, and its Berry phases (10 atoms): 50 s on 8 vCPUs (AMD EPYC).", "PBEsol single points in our DFT code, with a search for lower electronic states, 2 runs (220 atoms): 149 to 817 s each on 16 vCPUs (AMD EPYC, Intel Xeon).", "LDA relaxation of the unit cell in our DFT code, with starts or steps proposed by the learned potential PET-MAD, and its Berry phases (10 atoms): 43 s on 8 vCPUs (AMD EPYC).", "LDA single points in our DFT code, with a search for lower electronic states, 2 runs (220 atoms): 140 to 256 s each on 16 vCPUs (AMD EPYC).", "HSE06 relaxation of the unit cell in our DFT code, with starts or steps proposed by the learned potential PET-MAD (10 atoms): 138 s on 8 vCPUs (AMD EPYC).", "HSE06 single points in our DFT code, with a search for lower electronic states (220 atoms): 99 s on one H200.", "HSE06 single points in our DFT code, with a search for lower electronic states (220 atoms): 8,752 s on 32 vCPUs (AMD EPYC 9755)."]}